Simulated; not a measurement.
{"formula": "Sr2TiO4", "space_group": "I4/mmm", "property": "relaxed structure and ground state", "method": {"name": "LDA", "program": "dft", "in_general": "The crystal is relaxed with density functional theory in a plane-wave PAW code, using LDA, the local density approximation, with spin. DFT starts from a learned potential's guess (PET-MAD or PET-OMat) where that lies near the starting structure, and from the starting structure too where the guess goes far. A few collinear magnetic orders are tried wherever a moment survives, and the relaxation keeps the starting symmetry unless such an order lowers it. All this is at 0 K, for perfectly ordered crystals, without zero-point energy, spin–orbit coupling, a Hubbard U or long-range dispersion forces.", "caveats": ["Its PAW files were made for PBE, and in tests two programs' LDA formation energies typically differed by 0.01 eV per atom, and by 0.02 in oxides."]}, "structure": {"cell": {"a": 3.831, "c": 12.365}, "sites": [["Sr", "4e", 0, 0, 0.3548], ["Ti", "2a", 0, 0, 0], ["O", "4c", 0, 0.5, 0], ["O", "4e", 0, 0, 0.159]], "relaxed_in": "LDA", "starting_structure": "a measured one from the Crystallography Open Database", "before_relaxation": {"space_group": "I4/mmm", "cell": {"a": 3.884, "c": 12.6}, "sites": [["Sr", "4e", 0, 0, 0.355], ["Ti", "2a", 0, 0, 0], ["O", "4c", 0, 0.5, 0], ["O", "4e", 0, 0, 0.152]]}}, "values": {"volume_Å3_per_atom": 12.96, "density_g_per_cm3": 5.25, "formation_energy_eV_per_atom": -3.439, "band_gap_eV": 2.01, "least_direct_gap_eV": 2.12, "magnetic_order": "none"}, "measured": ["Measured at an unlisted temperature: a = 3.884 Å and c = 12.600 Å (Miwa et al., Journal of the European Ceramic Society, 2007; COD 1517788). The relaxed volume is 4.5% smaller. In the measured cell, the relaxed fractional coordinates put every atom within 0.09 Å of its measured place."], "notes_on_the_results": {"notes": ["Relaxed Sr₂TiO₄: space group I4/mmm, 7 atoms in the primitive cell, 12.96 Å³ per atom, 5.25 g/cm³", "Neighbours: Sr has 9 O (1 at 2.42, 4 at 2.63 and 4 at 2.71 Å). Ti has 6 O (4 at 1.92 and 2 at 1.97 Å) [TiO₆ octahedron]. O1 has 2 Ti at 1.92 Å (180° apart) and 4 Sr at 2.63 Å. O2 has 1 Ti at 1.97 Å and 5 Sr (1 at 2.42 and 4 at 2.71 Å). The shortest Sr–Ti distance is 3.25 Å, Sr–Sr 3.59 Å and Ti–Ti 3.83 Å.", "Formation energy: −3.439 eV per atom, from fcc Sr (space group Fm-3m), ω-Ti (space group P6/mmm; LDA puts this form 24 meV per atom lower than hcp Ti) and O₂ molecules.", "Magnetism: no moments survive from a start with parallel spins.", "Band gap (LDA): 2.01 eV, indirect, from the zone-boundary point k = (0.5, 0.5, 0) to Γ. The least direct gap is 2.12 eV, at Γ. Here k is in the reciprocal axes of the conventional cell."]}, "run_times": {"this_calculation": ["LDA single point, 2 runs (7 atoms): 8 s (400 k-points) and 14 s (100 k-points, spin-polarised) on 4 vCPUs (Intel Xeon).", "LDA relaxation (7 atoms, 100 k-points, 7 steps): 6 s on 4 vCPUs (AMD EPYC).", "LDA single point with band energies, 2 runs (7 atoms, 100 k-points): 3 s (bands at 65 k-points) and 4 s (bands at 7 k-points) on 4 vCPUs (Intel Xeon).", "Together these used 2.3 vCPU-minutes."]}}